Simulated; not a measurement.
{"formula": "TaFe4Ag", "space_group": "F-43m", "property": "magnetocrystalline anisotropy and orbital moments", "method": {"name": "r²SCAN with spin–orbit coupling, by second variation with a local stand-in for r²SCAN's exchange–correlation kernel in the spins' response", "program": "dft", "known_error": "We haven't tested its orbital moments against measurements."}, "notes": ["Orbital moments are means over a site's atoms, within atomic spheres, in second variation, and positive where parallel to the atom's spin.", "The finest k-mesh has 512 points, with 56 empty bands and a smearing of 0.1 eV.", "The remaining notes are on the crystal's structure and ground state.", "r²SCAN puts the magnetic metals Cr, Fe and Co too low in energy beside many of their compounds, so one that has been made can seem unstable, most of all where that element is among its competing phases.", "The magnetic orders were compared without spin–orbit coupling, which is strong on Ta, and can change which is lowest.", "r²SCAN can give a metal moments that are too large, or that the real one lacks, and can choose the wrong order."], "structure": {"cell": {"a": 6.859}, "sites": [["Ta", "4a", 0, 0, 0], ["Fe", "16e", 0.6262, 0.6262, 0.6262], ["Ag", "4c", 0.25, 0.25, 0.25]], "relaxed_in": "r²SCAN", "starting_structure": "a calculated one from the Alexandria database"}, "values": {"anisotropy_constant_MJ_per_m3": null, "spin_magnetisation_T": 1.23, "orbital_moments_μB": {"spins along a": {"Ta": -0.068, "Fe": 0.06, "Ag": -0.005}}}, "ground_state": {"method": "r²SCAN", "program": "dft", "energy_above_hull_meV_per_atom": 164, "magnetic_order": "ferrimagnetic"}, "notes_on_the_results": {"notes": ["Spin–orbit coupling is added to the collinear state by second variation. In r²SCAN the spin moments within atomic spheres are Ta −0.89, Fe 2.55 μB.", "The crystal and its order are cubic, so to second order in the coupling no direction is favoured. The fourth-order constant that is left isn't calculated. In a metal it is usually some hundredths of a MJ/m³, but can be much more where an atom has a large orbital moment."]}, "run_times": {"this_property": ["r²SCAN single point with force-theorem magnetic anisotropy (6 atoms, 8×8×8 k-mesh, spin-polarised): 58 s on 4 vCPUs (Intel Xeon)."]}}